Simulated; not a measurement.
{"material": "amorphous Ti₅₂Si₃₀La₁₈ oxide", "family": "optical oxide films and glasses", "design": {"base": "Ti", "second": "Si", "second_percent": 30, "third": "La", "third_percent": 18, "fourth": null, "fourth_percent": 0}, "nominal_atomic_percent": {"La": 6.19, "O": 65.64, "Si": 10.31, "Ti": 17.87}, "method": "One cell of this glass, which learned potentials quenched from the melt and DFT then relaxed. One cell's values scatter about the glass's. Springs kept the hot anions from pairing. So fast a quench leaves more disorder than a real glass has, and the composition may really crystallise or unmix. VASP then calculated the cells in r²SCAN+rVV10 at one k-point, without spin. A cell counts as relaxed if no force is over 0.15 eV/Å. A learned potential proposes how the ions follow a strain or a field, and directions in which it slides are pinned. That can leave one cell's modulus a fifth too high. The moduli are Voigt's averages, an upper bound. Neighbours are counted within 1.32 times the cation's usual distance to its three nearest anions, and their means are over the cations. The mean bond length averages each kind of bond's median. The formation energy is from the elements' crystals and molecules, whose runs had their own cutoff and k-meshes, with no correction. The electrons' responses are plain r²SCAN's. The spectrum is of independent electrons on a finer mesh, with the empty bands raised by HSE06's shift. Tauc's line is fitted where α is 30,000 to 200,000 per cm, and no gap is given where it ends well below the cells' lowest transitions. The index is at 633 nm, from ε∞ in a finite field, with that spectrum's dispersion.", "check_against_measurements": {"summary": "Against measurements on dense films and bulk glasses of oxides and oxynitrides, this method's mean error, and its root-mean-square error in a change, were: density 1% low and 5% (45 cases); Young's modulus 18% low and 21% (29 cases); index 1% high and 3% (34 cases); dielectric constant κ 3% low and 37% (76 cases); Tauc gap 13% low and 23% (31 cases, and 1 with no value). Over amorphous materials of all sorts, they were 1% high and 2% for 50 bond lengths, and 1% high and 13% for 53 coordination numbers. No formation energy or thermal conductivity was compared.", "properties": {"density": {"bar": "met", "least_change_taken_as_resolved": "12%"}, "Young's modulus": {"bar": "missed, with an error in a change of 21% (23% among films), against a bar of 11% and 64% for predicting no change", "least_change_taken_as_resolved": "26%"}, "refractive index": {"bar": "missed, with an error in a change of 4.1% among films, against a bar of 3.5% and 19% for predicting no change", "least_change_taken_as_resolved": "7%"}, "dielectric constant κ": {"bar": "missed, with an error in a change of 37% (45% among films), against a bar of 15% and 90% for predicting no change", "least_change_taken_as_resolved": "57%"}, "Tauc gap": {"bar": "missed, with an error in a change of 23%, against a bar of 9% and 39% for predicting no change", "least_change_taken_as_resolved": "26%"}, "mean bond length": {"bar": "missed, with an error in a change of 2.7% among films, against a bar of 2% and 22% for predicting no change", "least_change_taken_as_resolved": "4%"}, "mean coordination number": {"bar": "missed, with an error in a change of 13% (15% among films), against a bar of 10% and 69% for predicting no change", "least_change_taken_as_resolved": "17%"}}}, "atoms_in_the_cell": {"La": 6, "O": 63, "Si": 10, "Ti": 17}, "density_g_per_cm3": 3.824, "youngs_modulus_gpa": 98.554, "mean_coordination": 5.152, "mean_bond_length_angstrom": 1.99, "formation_energy_ev_per_atom": -3.299, "bulk_modulus_gpa": 79.596, "shear_modulus_gpa": 38.092, "failures": [], "structure_from_the_learned_potential": {"cubic_cell_side_angstrom": 10.835, "positions_angstrom": {"La": [[6.617, 5.164, 5.042], [8.439, 0.97, 0.991], [3.189, 5.458, 1.991], [10.075, 3.562, 6.665], [7.17, 8.598, 6.407], [7.727, 8.545, 2.88]], "O": [[9.515, 2.33, 2.386], [6.255, 10.694, 1.031], [1.069, 0.981, 8.194], [7.634, 0.349, 3.399], [5.596, 1.551, 4.569], [0.996, 2.989, 0.8], [1.882, 5.362, 4.225], [7.832, 4.496, 2.873], [1.329, 1.039, 2.346], [4.26, 3.936, 6.325], [6.822, 7.319, 4.427], [9.588, 6.948, 2.867], [10.668, 4.773, 2.692], [0.067, 10.279, 6.184], [4.382, 7.843, 8.452], [3.7, 3.413, 0.414], [8.273, 4.07, 8.17], [6.519, 2.263, 2.056], [3.054, 1.915, 5.157], [2.508, 3.291, 2.841], [2.741, 7.93, 10.59], [3.072, 4.397, 8.791], [0.198, 3.638, 9.188], [0.444, 2.852, 4.555], [4.296, 8.442, 5.863], [2.293, 9.485, 8.484], [6.681, 10.35, 8.532], [1.071, 5.855, 10.761], [2.517, 9.695, 3.484], [4.54, 5.682, 10.682], [9.991, 9.903, 8.592], [3.937, 1.125, 7.59], [5.434, 3.601, 9.155], [10.256, 1.045, 10.478], [1.022, 9.512, 1.235], [2.443, 1.25, 10.376], [7.577, 1.934, 9.684], [0.515, 7.856, 4.903], [4.253, 10.088, 9.826], [8.569, 5.937, 6.351], [4.028, 1.005, 2.084], [5.791, 6.512, 6.803], [5.443, 9.742, 3.487], [1.404, 7.115, 2.211], [6.723, 4.325, 0.56], [7.584, 6.693, 1.322], [4.119, 7.248, 3.134], [7.084, 5.844, 9.38], [8.288, 2.931, 5.185], [9.476, 1.384, 7.54], [10.732, 10.052, 3.548], [5.828, 8.134, 10.77], [8.194, 9.576, 10.581], [10.294, 5.873, 8.579], [1.68, 4.008, 6.584], [6.423, 2.057, 6.947], [5.292, 4.547, 2.911], [10.298, 8.013, 10.421], [8.398, 7.93, 8.469], [3.105, 6.222, 6.853], [8.946, 8.871, 4.98], [9.45, 4.876, 0.117], [7.754, 0.061, 6.217]], "Si": [[6.5, 3.859, 2.115], [3.422, 8.725, 9.386], [3.029, 4.648, 7.192], [10.504, 9.253, 4.961], [9.232, 8.852, 9.55], [10.754, 5.072, 9.959], [4.361, 7.231, 6.95], [10.586, 0.171, 7.598], [4.191, 4.252, 9.959], [1.25, 10.275, 2.648]], "Ti": [[5.663, 0.625, 2.766], [7.506, 1.022, 7.897], [1.064, 7.813, 0.482], [2.847, 0.377, 8.783], [9.051, 5.481, 1.881], [2.761, 2.048, 1.387], [0.524, 6.484, 3.64], [2.106, 3.447, 4.721], [7.449, 1.372, 4.966], [6.179, 9.804, 10.303], [0.698, 2.06, 10.04], [4.537, 2.064, 6.141], [7.18, 3.724, 9.598], [3.99, 8.722, 3.999], [8.553, 6.034, 8.109], [6.318, 6.37, 0.04], [0.25, 2.911, 2.584]]}}, "structure_relaxed_by_dft": {"cubic_cell_side_angstrom": 10.844, "positions_angstrom": {"La": [[6.622, 5.166, 5.062], [8.435, 0.978, 0.974], [3.211, 5.482, 1.999], [10.093, 3.57, 6.682], [7.157, 8.614, 6.431], [7.74, 8.565, 2.895]], "O": [[9.494, 2.315, 2.42], [6.245, 10.705, 1.028], [1.061, 0.983, 8.202], [7.681, 0.305, 3.336], [5.659, 1.536, 4.578], [0.962, 2.975, 0.81], [1.893, 5.361, 4.227], [7.845, 4.516, 2.877], [1.329, 1.032, 2.345], [4.292, 3.933, 6.365], [6.834, 7.32, 4.444], [9.626, 6.989, 2.842], [10.647, 4.774, 2.732], [0.098, 10.275, 6.196], [4.342, 7.84, 8.462], [3.66, 3.438, 0.414], [8.303, 4.06, 8.213], [6.534, 2.267, 2.096], [3.111, 1.951, 5.117], [2.486, 3.306, 2.821], [2.772, 7.954, 10.656], [3.049, 4.43, 8.796], [0.205, 3.638, 9.208], [0.455, 2.824, 4.551], [4.297, 8.458, 5.875], [2.265, 9.495, 8.546], [6.694, 10.356, 8.512], [1.114, 5.86, 10.764], [2.523, 9.707, 3.49], [4.551, 5.693, 10.691], [9.985, 9.896, 8.582], [3.911, 1.108, 7.561], [5.401, 3.594, 9.171], [10.246, 1.01, 10.449], [1.009, 9.504, 1.252], [2.439, 1.262, 10.383], [7.558, 1.922, 9.693], [0.513, 7.844, 4.921], [4.268, 10.106, 9.818], [8.59, 5.887, 6.359], [4.024, 1.025, 2.084], [5.789, 6.525, 6.825], [5.448, 9.764, 3.503], [1.415, 7.107, 2.217], [6.735, 4.313, 0.555], [7.577, 6.707, 1.325], [4.144, 7.287, 3.119], [7.089, 5.83, 9.386], [8.303, 2.928, 5.206], [9.48, 1.374, 7.521], [10.744, 10.05, 3.569], [5.849, 8.146, 10.714], [8.203, 9.592, 10.593], [10.308, 5.875, 8.587], [1.692, 3.993, 6.576], [6.394, 2.105, 7.024], [5.3, 4.554, 2.915], [10.305, 8.01, 10.429], [8.392, 7.921, 8.489], [3.105, 6.22, 6.824], [8.95, 8.885, 5.014], [9.492, 4.922, 0.14], [7.719, 0.089, 6.182]], "Si": [[6.518, 3.868, 2.119], [3.422, 8.737, 9.422], [3.034, 4.649, 7.19], [10.516, 9.247, 4.983], [9.237, 8.853, 9.558], [10.788, 5.085, 9.97], [4.349, 7.24, 6.957], [10.595, 0.163, 7.603], [4.165, 4.271, 9.966], [1.247, 10.278, 2.661]], "Ti": [[5.642, 0.625, 2.739], [7.509, 1.041, 7.88], [1.069, 7.817, 0.488], [2.838, 0.382, 8.788], [9.063, 5.518, 1.888], [2.741, 2.068, 1.385], [0.532, 6.483, 3.647], [2.111, 3.438, 4.706], [7.52, 1.349, 4.873], [6.194, 9.83, 10.285], [0.683, 2.044, 10.048], [4.58, 2.063, 6.147], [7.149, 3.702, 9.594], [3.999, 8.747, 4.011], [8.566, 6.022, 8.121], [6.326, 6.385, 0.03], [0.222, 2.91, 2.594]]}}, "run_times": ["melt and quench on the learned potential PET-MAD-S 1.6 (with VASP's single points, to correct its pressure), 6 runs (96 to 102 atoms): 5,801 to 8,369 s each on 4 vCPUs (AMD EPYC).", "r²SCAN+rVV10 relaxation in VASP, 6 runs (96 to 102 atoms): 335 to 1,019 s each on 16 vCPUs (AMD EPYC, Intel Xeon).", "r²SCAN response to a field in VASP, 4 runs (96 to 102 atoms): 2,048 to 2,840 s each on 16 vCPUs (AMD EPYC).", "r²SCAN+rVV10 force constants in VASP, 4 runs (96 to 102 atoms): 704 to 1,010 s each on 16 vCPUs (AMD EPYC, Intel Xeon).", "r²SCAN+rVV10 elastic constants in VASP, 6 runs (96 to 102 atoms): 989 to 2,024 s each on 16 vCPUs (AMD EPYC, Intel Xeon).", "HSE06 levels in VASP, 4 runs (96 to 102 atoms): 222 to 363 s each on 16 vCPUs (AMD EPYC, Intel Xeon).", "r²SCAN optical spectrum in VASP, 4 runs (96 to 102 atoms): 572 to 1,169 s each on 16 vCPUs (AMD EPYC, Intel Xeon)."]}